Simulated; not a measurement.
{"formula": "CsF4", "space_group": "P2_1/c", "property": "effective masses", "method": {"name": "r²SCAN without spin–orbit coupling or phonons, as the bare bands' conductivity masses, averaged over each edge's carriers at 300 K", "program": "The DFT code and BoltzTraP2 26.3.1"}, "notes": ["A carrier's mass is the harmonic mean over directions.", "The distance to the next band is the least at one k-point, among the states within 0.1 eV of the edge.", "Values are capped at 50 mₑ. A heavier mass is only rough, and the interpolation's noise can make it far too light.", "Coordinates of k are in the reciprocal axes of the conventional cell.", "The remaining notes are on the crystal's structure and ground state.", "DFT overbinds the F₃⁻ ion. In our test of the free ion, F⁻ and F₂ bind by 1.03 eV in CCSD(T), but by 1.76 in r²SCAN and 1.24 in HSE06. So a crystal that holds it can seem more stable than it is, by about that difference for each ion. In our tests on three salts of Br₃⁻ and I₃⁻, which are measured from the solid halogens, r²SCAN and HSE06 differed by under 0.1 eV, against 0.6 to 0.7 for those of F₃⁻.", "The gap of a halide in r²SCAN is typically 25 to 35% too narrow, by our tests."], "caution": "Some of these results are doubtful; see the notes after them.", "structure": {"cell": {"a": 8.194, "b": 5.886, "c": 9.098, "beta": 111.79}, "sites": [["Cs", "4e", 0.2565, 0.1497, 0.2821], ["F", "4e", 0.04, 0.6087, -0.009], ["F", "4e", 0.1359, 0.5552, 0.4389], ["F", "4e", 0.32, 0.6553, 0.4092], ["F", "4e", 0.502, 0.2471, 0.6231]], "relaxed_in": "r²SCAN", "starting_structure": "a calculated one from the Open Quantum Materials Database"}, "values": {"electron_mass_mₑ": 23, "electron_masses_by_direction_mₑ": {"along b": 7.9, "at 11° from a": "over 50", "at 11° from the normal to the ab plane": "over 50"}, "electron_density_of_states_mass_mₑ": 23, "effective_density_of_conduction_states_at_300_K_per_cm3": 2.8e+21, "conduction_bottom_at": "near k = (0.5, 0.44, 0)", "distance_to_the_next_conduction_band_eV": 0.0, "hole_mass_mₑ": 17, "hole_masses_by_direction_mₑ": {"at 5° from a": 11, "along b": 16, "at 5° from the normal to the ab plane": 35}, "hole_density_of_states_mass_mₑ": 19, "effective_density_of_valence_states_at_300_K_per_cm3": 2e+21, "valence_top_at": "Γ", "distance_to_the_next_valence_band_eV": 0.0}, "ground_state": {"method": "r²SCAN", "program": "dft", "energy_above_hull_meV_per_atom": 18, "magnetic_order": "none"}, "notes_on_the_results": {"notes": ["Electrons, whose edge lies at a point near k = (0.5, 0.44, 0): 7.90 mₑ along b, 260 at 11° from a and 1600 at 11° from the normal to the ab plane, with a harmonic mean of 22.9. Their density-of-states mass, with all bands and valleys, is 23.4 mₑ. At the edge's own wavevector, the next band lies 0.01 eV higher. Among the states within 0.1 eV of the edge, that vertical distance falls to zero.", "HSE06 puts the valence top near k = (0.5, 0.44, 0), so the holes' masses may differ from these.", "The interpolation failed our checks on a uniform k-mesh of 144 points, so these masses are from one of 350, with any finer points near the band edges.", "The remaining notes are on the crystal's structure and ground state.", "The crystal's relaxation moved far from the starting structure."], "on_the_method": {"known_error": "We have no test on bands as narrow as its electrons' and holes', whose masses depend strongly on the functional, and whose real carriers often hop as small polarons."}}, "run_times": {"this_property": ["r²SCAN single point with band energies, 9 runs (20 atoms, 24 k-points): from 9 s (bands at 46 k-points) to 44 s (bands at 699 k-points) on 16 vCPUs, summing to 3.7 min.", "r²SCAN single point with band energies, 3 runs (20 atoms, 24 k-points): from 10 s to 19 s (both of those: bands at 2 k-points) on 4 vCPUs (Intel Xeon), summing to 41 s.", "BoltzTraP2, band interpolation and Boltzmann transport, 2 runs (20 atoms, 16 bands): 6 s (310 irreducible k-points) and 18 s (1,253 irreducible k-points) on 4 vCPUs (AMD EPYC).", "Together these used 64 vCPU-minutes."]}}